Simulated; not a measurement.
{"formula": "BaScSe2F", "space_group": "P4/mmm", "property": "Seebeck coefficient against doping and temperature", "of": {"carriers": "electrons"}, "method": {"name": "Boltzmann equation at a constant relaxation time, on HSE06's bands with spin–orbit coupling, as our own script fitted them to its levels and r²SCAN's", "program": "The DFT code and BoltzTraP2 26.3.1", "known_error": "In our only tests with gaps over 1 eV in r²SCAN, on three oxides and TiCoSb, whose gaps reach 2.2 eV, it fell short of all 14 measured coefficients, typically by a third."}, "notes": ["Each mass is that of one parabolic band with as many electrons and the same conductivity or Seebeck coefficient.", "The values without an axis are for grains of all orientations side by side.", "While one sign of carrier conducts, the coefficient depends on how the relaxation time changes with energy, and not on its length. The second set of values has scattering in proportion to the density of states, which in doped crystals missed measurements by more, nearly always falling short, and sometimes had the wrong sign.", "The highest power factor is sought among the dopings of 10¹⁷ to 10²¹ per cm³ that give the coefficient the carriers' own sign, and leave the Fermi level within 0.5 eV of the gap.", "Doping only moves the Fermi level in the static crystal's bands, which is crude at 10²¹ per cm³. Phonon drag and polarons are left out, and whether the crystal can be so doped or so heated isn't calculated.", "The remaining notes are on the crystal's structure and ground state.", "The gap in r²SCAN is typically 20 to 30% too narrow, by our tests."], "caution": "Some of these results are doubtful; see the notes after them.", "values": {"net_doping_per_cm3": [1e+18, 1e+19, 1e+20, 1e+21], "seebeck_coefficient_microvolt_per_K": {"300 K": [-408, -218, -73, null], "600 K": [-502, -307, -134, null], "900 K": [-561, -364, -182, null]}, "seebeck_coefficient_with_scattering_by_density_of_states_microvolt_per_K": {"300 K": [-360, -172, -41, null], "600 K": [-447, -253, -85, null], "900 K": [-499, -303, -123, null]}, "seebeck_coefficient_by_axis_microvolt_per_K": {"a": {"300 K": [-408, -218, -73, null], "600 K": [-502, -307, -134, null], "900 K": [-561, -365, -182, null]}, "c": {"300 K": [-408, -218, -72, null], "600 K": [-500, -305, -129, null], "900 K": [-552, -355, -168, null]}}, "conductivity_over_relaxation_time_1e18_per_ohm_m_s": {"300 K": [0.077, 0.76, 6.9, null], "600 K": [0.072, 0.71, 6.6, null], "900 K": [0.067, 0.66, 6.3, null]}, "conductivity_over_relaxation_time_by_axis_1e18_per_ohm_m_s": {"a": {"300 K": [0.11, 1.1, 9.9, null], "600 K": [0.1, 1.0, 9.5, null], "900 K": [0.095, 0.95, 9.0, null]}, "c": {"300 K": [0.012, 0.11, 1.0, null], "600 K": [0.011, 0.11, 0.98, null], "900 K": [0.0097, 0.096, 0.89, null]}}, "undoped_seebeck_coefficient_microvolt_per_K": {"900 K": -143}, "undoped_seebeck_coefficient_with_scattering_by_density_of_states_microvolt_per_K": {"900 K": -237}, "undoped_seebeck_coefficient_by_axis_microvolt_per_K": {"a": {"900 K": -162}, "c": {"900 K": 155}}, "undoped_conductivity_over_relaxation_time_1e18_per_ohm_m_s": {"900 K": 6.4e-05}, "undoped_conductivity_over_relaxation_time_by_axis_1e18_per_ohm_m_s": {"a": {"900 K": 9.1e-05}, "c": {"900 K": 1.2e-05}}, "undoped_carriers_of_each_sign_per_cm3": {"900 K": 540000000000000.0}, "fermi_level_above_the_conduction_band_bottom_eV": {"300 K": [-0.06, 0.01, 0.14, null], "600 K": [-0.17, -0.05, 0.12, null], "900 K": [-0.31, -0.13, 0.09, null]}, "conductivity_mass_in_electron_masses": {"300 K": [0.36, 0.37, 0.41, null], "600 K": [0.39, 0.4, 0.42, null], "900 K": [0.42, 0.42, 0.45, null]}, "seebeck_mass_in_electron_masses": {"300 K": [0.52, 0.52, 0.54, null], "600 K": [0.54, 0.54, 0.56, null], "900 K": [0.56, 0.56, 0.59, null]}, "highest_power_factor_over_relaxation_time_1e10_W_per_m_K2_s": {"300 K": 4.3, "600 K": 12, "900 K": 22}, "doping_at_that_power_factor_per_cm3": {"300 K": 3e+19, "600 K": 1e+20, "900 K": 3e+20}, "seebeck_coefficient_at_that_power_factor_microvolt_per_K": {"300 K": -132, "600 K": -127, "900 K": -123}, "gap_of_these_bands_eV": 1.8}, "structure": {"cell": {"a": 5.359, "c": 4.164}, "sites": [["Ba", "1a", 0, 0, 0], ["Sc", "1d", 0.5, 0.5, 0.5], ["Se", "2e", 0, 0.5, 0.5], ["F", "1c", 0.5, 0.5, 0]], "relaxed_in": "r²SCAN", "starting_structure": "a calculated one from the Alexandria database"}, "ground_state": {"method": "r²SCAN", "program": "dft", "energy_above_hull_meV_per_atom": 4, "magnetic_order": "none"}, "notes_on_the_results": {"notes": ["The bands are r²SCAN's, corrected by a fit to HSE06's own levels at 58 k-points. Near the edges the fit misses a point that is left out of it by about 3 meV, on average.", "The bands have a gap of 1.80 eV, against a gap of 1.29 eV in r²SCAN with spin–orbit coupling.", "Within 0.3 eV of their bottom, the conduction bands have minima at Γ (one valley).", "The sums count the calculated bands' states within 1.2 eV of the band edges, with BoltzTraP2's limit on the Fermi function's argument (fd._FD_XMAX) set to 60. For the second set, our script finds the mean squared velocity at each energy in bins of 0.005 meV, on up to eight randomly shifted k-meshes.", "BoltzTraP2 interpolated the bands from 144 k-points that symmetry leaves distinct, and misses further points near the edges by about 1 meV. As a check, the sums were repeated with those further points in the interpolation, with other random shifts. That changes the given tables of Seebeck coefficients and conductivities by 2% or less, with a coefficient's size taken as at least 86 μV/K and at most 500.", "The undoped values hang on the gap, and the coefficient above all on the assumption that electrons and holes have the same relaxation time. At 900 K they hold only for a perfect crystal, since a real one's defects can outnumber so few carriers. At 300 and 600 K so few carriers cross the gap that they aren't given.", "A null Seebeck coefficient at one doping is where the Fermi level would lie over 0.5 eV beyond the gap, which wasn't calculated."]}, "run_times": {"this_property": ["r²SCAN+SOC single point with band energies, 3 runs (5 atoms, 72 k-points): from 13 s (bands at 12 k-points) to 25 s (bands at 42 k-points) on 4 vCPUs (Intel Xeon), summing to 53 s.", "r²SCAN+SOC single point with band energies, 2 runs (5 atoms, 72 k-points): 10 s (bands at 67 k-points) and 11 s (bands at 85 k-points) on 16 vCPUs (AMD EPYC).", "Gaussian-process model of a hybrid's correction to the bands, 3 runs: 1 s each on 4 vCPUs (AMD EPYC), summing to 3 s.", "HSE06+SOC single point with band energies, 2 runs (5 atoms, 54 k-points, light settings): 34 s (bands at 26 k-points) and 37 s (bands at 20 k-points) on 16 vCPUs.", "BoltzTraP2, band interpolation and Boltzmann transport, 2 runs (5 atoms, 8 bands): 16 s (144 irreducible k-points) and 18 s (180 irreducible k-points) on 4 vCPUs (AMD EPYC).", "BoltzTraP2, band interpolation and search for valleys (5 atoms, 8 bands, 144 irreducible k-points): 2 s on 4 vCPUs (AMD EPYC).", "Together these used 31 vCPU-minutes."]}}